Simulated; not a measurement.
{"formula": "NdAlGe", "space_group": "I4_1md", "property": "sound speeds, the Debye temperature, and rough estimates of the thermal conductivity", "method": {"name": "Christoffel's equation for sound, starting from the crystal as relaxed in RPBE", "program": "dft", "run_in": "RPBE", "by_quantity": ["Debye temperature, longitudinal speed of sound, transverse speed of sound: RPBE, from the elastic constants"], "in_general": "The elastic constants, from strained cells in the ground state's own method, give the speeds and the Debye temperature. Cahill's model gives the conductivity of a glass, and Slack's formula a rough one for the crystal, with no scattering calculated and the anharmonicity guessed from Poisson's ratio. In our test on 51 measured crystals, with r²SCAN's elastic constants, Slack's was typically off by a factor of 2.6, either way. The ground state's own program gives the stresses. Our own scripts fit the elastic constants to them, and apply the published formulas.", "caveats": ["Our PAW files hold the 4f electrons of Nd in the core, as those of a trivalent ion, so its 4f moments and levels are left out unless a method treats that shell by name."]}, "structure": {"cell": {"a": 4.313, "c": 14.858}, "sites": [["Nd", "4a", 0, 0, 0], ["Al", "4a", 0, 0, 0.4158], ["Ge", "4a", 0, 0, 0.582]], "relaxed_in": "RPBE", "starting_structure": "a calculated one from the Materials Project"}, "values": {"longitudinal_sound_speed_of_a_polycrystal_in_km/s": 4.81, "shear_sound_speed_of_a_polycrystal_in_km/s": 2.86, "Debye_mean_of_the_sound_speeds_in_km/s": 3.16, "highest_sound_speed_in_any_direction_in_km/s": 5.18, "lowest_sound_speed_in_any_direction_in_km/s": 2.43, "acoustic_impedance_of_a_polycrystal_in_MRayl": 28.2, "Debye_temperature_from_the_elastic_constants_in_K": 330, "least_lattice_thermal_conductivity_at_300_K_by_Cahill's_model_in_W/(m_K)": 0.67, "lattice_thermal_conductivity_at_300_K_by_Slack's_formula_in_W/(m_K)": null}, "notes_on_the_results": {"notes": ["Sound, from the elastic constants by the DFT code's RPBE: in a polycrystal 4.81 km/s lengthwise and 2.86 in shear, from a bulk modulus of 71.4 GPa, a shear modulus of 48.0 GPa and a density of 5.86 g/cm³. Its acoustic impedance is 28.2 MRayl.", "The three waves' speeds in km/s are 4.35, 3.23 and 2.96 along a; 5.18, 2.96 and 2.96 along c. Over all directions they range from 2.43 to 5.18.", "Debye temperature: 330 K, from a mean speed of 3.16 km/s, which is over the single crystal's directions and weights the slowest waves most.", "Cahill's model gives 0.67 W/(m K) at 300 K for the conductivity that its lattice would have as a glass, which is roughly the least that it could have.", "In RPBE it is a metal, whose electrons carry and scatter heat, so Slack's estimate is left out."]}, "run_times": {"this_calculation": ["RPBE relaxation in a fixed cell for the elastic constants, 4 runs (6 atoms, 16×16×16 k-mesh): from 31 s (4 steps) to 1.9 min (5 steps) on 16 vCPUs (AMD EPYC), summing to 4.3 min."]}}